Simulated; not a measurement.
{"formula": "Sc2GeO5", "space_group": "C2/c", "property": "infrared spectrum", "method": {"name": "r²SCAN, from the harmonic vibrations at Γ and the Born charges", "program": "dft", "known_error": "In our tests of r²SCAN on 200 measured infrared and Raman lines of 41 crystals, half of the frequencies were within 1.6% and nine in ten within 7%, soft ones worst, but no intensity was compared with a measurement."}, "notes": ["By symmetry, the optical modes are 35Ag + 37Bg, seen in Raman spectra alone; and 34Au + 35Bu, seen in infrared spectra alone.", "The lines are at their harmonic, transverse frequencies. Stability away from Γ wasn't calculated. Only some are described one by one, mostly the strongest. Intensities are areas, averaged over directions and for a mole of the formula as it's written. A relative one has the largest as 100, and is null where symmetry forbids the line. Brackets give the direction of the field that is absorbed. Only the main shares of the kinetic energy are given. A line with no motion named may still stretch bonds.", "The remaining notes are on the crystal's structure and ground state.", "The gap in r²SCAN is typically 20 to 30% too narrow, by our tests."], "caution": "Some of these results are doubtful; see the notes after them.", "values": {"infrared_active_lines": 69, "strongest_line_cm-1": 414, "its_intensity_km_per_mol": 490, "total_intensity_km_per_mol": 7393, "highest_polar_longitudinal_frequency_cm-1": 871, "lines": [{"frequency_cm-1": 99, "symmetry": "Bu (⊥ b)", "relative_intensity": 0, "raman_active": false, "kinetic_energy": "Ge 40%, O 34%, Sc 26%"}, {"frequency_cm-1": 386, "symmetry": "Au (∥ b)", "relative_intensity": 70, "raman_active": false, "kinetic_energy": "Sc 58%, O 42%", "motion": "stretches Sc–O"}, {"frequency_cm-1": 409, "symmetry": "Au (∥ b)", "relative_intensity": 98, "raman_active": false, "kinetic_energy": "O 71%, Sc 24%", "motion": "stretches Sc–O"}, {"frequency_cm-1": 414, "symmetry": "Bu (⊥ b)", "relative_intensity": 100, "raman_active": false, "kinetic_energy": "O 71%, Sc 17%", "motion": "stretches Sc–O"}, {"frequency_cm-1": 435, "symmetry": "Au (∥ b)", "relative_intensity": 67, "raman_active": false, "kinetic_energy": "O 77%, Sc 21%", "motion": "stretches Sc–O"}, {"frequency_cm-1": 455, "symmetry": "Au (∥ b)", "relative_intensity": 71, "raman_active": false, "kinetic_energy": "O 88%", "motion": "bends GeO₄ groups"}, {"frequency_cm-1": 524, "symmetry": "Bu (⊥ b)", "relative_intensity": 70, "raman_active": false, "kinetic_energy": "O 83%", "motion": "stretches Sc–O"}, {"frequency_cm-1": 556, "symmetry": "Bu (⊥ b)", "relative_intensity": 88, "raman_active": false, "kinetic_energy": "O 91%", "motion": "stretches Sc–O"}, {"frequency_cm-1": 611, "symmetry": "Bu (⊥ b)", "relative_intensity": 77, "raman_active": false, "kinetic_energy": "O 91%", "motion": "stretches Sc–O"}, {"frequency_cm-1": 848, "symmetry": "Bg", "relative_intensity": null, "raman_active": true, "kinetic_energy": "O 92%", "motion": "stretches Ge–O"}], "all_absorbing_lines_cm-1": [99, 106, 134, 152, 154, 158, 173, 176, 182, 191, 191, 200, 201, 204, 220, 229, 230, 233, 245, 253, 263, 270, 292, 293, 296, 297, 319, 321, 326, 336, 342, 346, 348, 364, 365, 376, 380, 386, 387, 396, 400, 409, 414, 419, 435, 436, 455, 466, 476, 487, 501, 511, 524, 549, 556, 601, 611, 668, 691, 708, 741, 748, 766, 791, 799, 807, 819, 835, 846], "their_relative_intensities": [0, 0, 0, 0, 0, 0, 4, 3, 0, 3, 0, 3, 0, 19, 1, 4, 23, 18, 11, 6, 0, 1, 13, 2, 66, 0, 53, 3, 16, 41, 5, 50, 0, 26, 0, 46, 0, 70, 47, 1, 0, 98, 100, 3, 67, 3, 71, 0, 20, 37, 17, 1, 70, 0, 88, 4, 77, 56, 21, 46, 8, 25, 66, 12, 61, 1, 1, 8, 10]}, "structure": {"cell": {"a": 10.918, "b": 10.491, "c": 10.654, "beta": 93.48}, "sites": [["Sc", "8f", 0.0113, 0.1405, 0.4299], ["Sc", "8f", 0.1548, 0.3512, 0.9382], ["Sc", "8f", 0.1767, 0.3152, 0.2454], ["Ge", "4e", 0, 0.8563, 0.25], ["Ge", "8f", 0.1674, 0.3938, 0.544], ["O", "4e", 0, 0.2369, 0.25], ["O", "8f", 0.0128, 0.0482, 0.6149], ["O", "8f", 0.0319, 0.3065, 0.5465], ["O", "8f", 0.1366, 0.2305, 0.7805], ["O", "8f", 0.1536, 0.4557, 0.1135], ["O", "8f", 0.1663, 0.2025, 0.0749], ["O", "8f", 0.1761, 0.4536, 0.3881], ["O", "8f", 0.1971, 0.1775, 0.3962]], "relaxed_in": "r²SCAN", "starting_structure": "a calculated one from the Materials Project"}, "ground_state": {"method": "r²SCAN", "program": "dft", "energy_above_hull_meV_per_atom": 0, "magnetic_order": "none"}, "notes_on_the_results": {"notes": ["The second strongest line, at 409 cm⁻¹, is 98% as strong as the strongest, so a small error could make them change places.", "The Born charges, as means over directions and each element's atoms, are 3.75 for Sc, 3.61 for Ge and −2.22 for O.", "The remaining notes are on the crystal's structure and ground state.", "Learned potentials relaxed some other structures of this formula and put them higher, and DFT didn't calculate them, so one may still be lower."]}, "run_times": {"this_property": ["r²SCAN DFPT Γ-point phonons, permittivity and Born charges with their ground state (48 atoms, 18 k-points, 32-point k-mesh for the field's response in a reduced basis): 87 min on 16 vCPUs (AMD EPYC)."]}}